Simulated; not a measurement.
{"material": "amorphous SiO₂/largely crystalline HfO₂ with an oxide layer of 50% Gd and 50% Zr", "family": "dipole layers between amorphous silica and largely crystalline hafnia", "design": {"dopant": "Gd", "codopant": "Zr", "share": 50}, "added_cations_1e14_per_cm2": {"Gd": 3.63, "Zr": 3.63}, "method": "Learned potentials made this structure. NEP89 quenched the two films, and PET-MAD relaxed them, and then, with every mass set to 25 u, melted the middle of the stack at 5000 K, held it at 3200 K for 4.5 ps, cooled it to 1400 K in 9 ps and then to 100 K, and relaxed it. r²SCAN in VASP at 420 eV (PAW, Γ point, dipole correction) then relaxed it for up to 12 steps, towards 0.12 eV/Å. Atoms tagged 0 stayed where the potentials put them, and those tagged 2 moved as one body. A threshold shift is the vacuum step of a blank, which is the same stack with a layer of HfO₂, less this stack's. The learned potential is poor for open 4f shells, so it melted Y in place of Gd, and only the DFT relaxation tells the two apart. There Gd is trivalent, with its 4f electrons held in the core, so their levels are left out of the gap. Our DFT code has no PAW file of Eu, Gd or Yb with 4f in the core, so VASP calculated these cells. The undoped ones are our DFT code's.", "check_against_measurements": "This method missed its check: for six elements, differences between mean shifts were 0.32 V off, where 0.25 was allowed and predicting no change gives 0.44. That supports a large change's direction, and not its size. The other quantities are unchecked. Measured with Gd alone, in other stacks: about −0.35 V from a cap of unknown dose, though +0.11 V without the gate's silicon overlayer (Caraveo-Frescas et al., Applied Physics Letters, 2012). No measured shift was compared for Zr.", "limits": "There is no silicon channel, gate metal or fixed charge, and the layer was put at the interface by hand. The potentials have no explicit long-range electrostatics. PET-MAD's energies favour large dipoles more than r²SCAN's do, so it probably exaggerates differences between layers. The slab's free faces can set its gap. The melt's height is fixed by an assumed volume for each oxide, which the added thickness mostly repeats.", "note": "This is one small glass. Its step scatters from glass to glass by 0.6 to 1.2 V, depending on the layer, so only the mean of many is a prediction. A state's shares are of its weight inside VASP's PAW spheres, and another division would give other shares.", "zero_of_the_shifts": "The blank only adds HfO₂ to HfO₂, which should shift nothing, yet its vacuum step lies 0.26 ± 0.05 V from that of the stack with no layer, for an unknown cause. So the zero of these shifts is unsure by about that much, and those from the blank were mostly more negative than the measured ones. This layer's mean shift is negative from the blank and positive from the stack with no layer, so the calculation doesn't show which way it moves a threshold.", "threshold_shift_of_all_cells_V": {"mean": -0.202, "standard_error": 0.063, "cells": 128, "mean_from_the_stack_with_no_layer": 0.063}, "r2SCAN": {"vacuum_step_hafnia_less_silica_eV": -2.585, "slab_gap_eV": 3.474, "highest_filled_state_shares": {"O": 0.96, "Si": 0.0, "Hf": 0.0, "Gd": 0.01, "Zr": 0.03}, "lowest_empty_state_shares": {"O": 0.16, "Si": 0.0, "Hf": 0.84, "Gd": 0.0, "Zr": 0.0}, "threshold_shift_V": 0.586, "largest_force_left_eV_per_angstrom": 0.078, "dopants": {"Gd": {"effective_coordination_number": 4.59, "oxygen_bond_angstrom": 2.25, "share_of_its_oxygens_on_Si": 0.12, "share_of_its_oxygens_on_Hf": 0.65}, "Zr": {"effective_coordination_number": 4.62, "oxygen_bond_angstrom": 2.048, "share_of_its_oxygens_on_Si": 0.28, "share_of_its_oxygens_on_Hf": 0.44}}, "Si_O_Si_bridges": 45, "oxygens_on_one_Si": 6, "O_O_bonds": 0}, "HSE06_on_that_structure": {"slab_gap_eV": 4.659}, "structure_from_the_learned_potentials": {"cell_angstrom": [10.5, 10.5, 29.0], "elements": "O O O O Si O O Si O O O Si O O Si O O Si O O O O O O O O O O Si O Si O Si O O Si O Si O O O O Si O Si O O Si O O Si Si Si O O Si O O O O O Si Si O Si Si O Si Si Si O O O O O O O O O O O Hf Hf O Hf Hf O O O O O O O O O O O O O Hf O Hf O Hf O O O Hf O O O O Hf O O O O O Hf O Hf O Hf Hf Hf Hf Hf Hf Hf Hf O O O Hf Hf O O Hf O O O Hf O Hf O O O Gd Zr Gd O O O Gd Gd Zr Zr O Zr O O O O O O O", "tags": "1011110101001111001100110100100110001000100101010101011100000001010010011121111122212121112221212222221212111222111122121121111121221222222211121111111111111111111111", "positions_angstrom": [[1.355, 1.813, 9.927], [8.316, 8.392, 5.362], [5.317, 2.986, 12.628], [1.026, 0.053, 11.928], [1.309, 1.669, 11.557], [6.554, 2.717, 15.326], [6.318, 6.711, 5.184], [4.35, 1.787, 12.055], [1.421, 1.264, 5.437], [6.661, 10.369, 10.268], [6.534, 1.057, 5.862], [5.37, 5.598, 5.875], [4.122, 9.689, 10.093], [3.967, 5.195, 9.666], [8.908, 7.51, 10.891], [0.057, 2.627, 11.943], [9.181, 1.003, 5.504], [1.27, 0.757, 8.734], [6.968, 1.029, 12.569], [8.804, 9.907, 12.349], [0.269, 9.429, 5.638], [5.67, 9.144, 5.67], [7.999, 7.271, 12.215], [3.295, 7.543, 8.845], [2.613, 5.385, 7.478], [6.03, 4.951, 11.072], [7.86, 4.992, 8.04], [8.038, 2.604, 7.22], [4.57, 5.66, 11.123], [3.978, 0.631, 5.638], [2.709, 4.539, 6.094], [9.155, 6.148, 10.022], [3.653, 8.193, 10.287], [3.137, 3.019, 6.391], [5.168, 0.045, 7.936], [8.206, 8.943, 8.262], [1.116, 9.788, 9.453], [0.126, 0.5, 6.021], [1.202, 4.577, 5.502], [2.591, 0.856, 7.807], [2.744, 2.154, 12.133], [9.595, 8.329, 7.684], [6.825, 8.054, 5.945], [4.79, 7.284, 10.981], [2.78, 1.459, 6.306], [4.737, 1.551, 10.465], [8.992, 4.563, 5.7], [6.57, 4.013, 12.265], [10.44, 6.802, 5.71], [8.764, 1.282, 10.553], [10.389, 5.257, 6.182], [1.039, 9.189, 10.96], [3.793, 6.082, 8.319], [10.39, 8.112, 11.254], [9.511, 3.601, 9.695], [7.797, 0.284, 11.411], [3.939, 5.173, 5.206], [8.042, 10.459, 7.697], [7.034, 8.044, 7.574], [0.086, 0.824, 7.633], [4.993, 6.322, 7.276], [9.786, 8.22, 6.068], [7.77, 4.099, 6.69], [8.297, 8.624, 9.842], [9.235, 4.966, 8.909], [5.23, 0.224, 9.6], [6.305, 4.276, 6.032], [5.329, 0.082, 6.313], [9.21, 2.761, 11.024], [7.97, 1.132, 6.585], [10.423, 5.112, 7.817], [2.388, 8.339, 11.3], [8.54, 9.471, 19.458], [9.795, 3.664, 20.174], [5.758, 7.092, 23.762], [1.812, 8.347, 18.596], [5.024, 2.409, 17.923], [4.746, 5.352, 18.149], [7.142, 8.441, 17.504], [7.188, 3.702, 19.969], [8.521, 1.84, 22.0], [1.801, 8.837, 23.389], [4.387, 0.089, 22.289], [4.584, 3.587, 20.141], [9.634, 3.591, 22.289], [6.044, 5.34, 19.716], [5.799, 5.335, 21.806], [9.759, 5.38, 18.137], [7.352, 6.794, 19.409], [5.565, 5.789, 15.466], [8.2, 7.087, 23.815], [2.948, 0.088, 23.813], [3.272, 5.339, 22.001], [2.559, 1.771, 18.091], [0.507, 7.09, 23.761], [6.857, 4.957, 13.518], [5.758, 3.588, 23.764], [0.55, 8.837, 21.804], [2.948, 3.588, 23.817], [1.8, 5.338, 23.389], [8.199, 0.088, 23.813], [7.053, 8.837, 23.39], [4.581, 8.821, 18.158], [1.801, 1.836, 23.389], [3.542, 4.021, 16.269], [0.549, 5.339, 21.802], [3.78, 0.495, 20.006], [10.426, 8.795, 19.507], [4.733, 7.091, 20.076], [3.271, 1.84, 22.0], [8.523, 8.838, 22.0], [8.52, 5.339, 21.999], [8.324, 6.761, 17.391], [7.702, 1.837, 18.317], [1.886, 3.469, 19.875], [0.523, 0.198, 19.791], [8.199, 3.59, 23.816], [5.799, 1.83, 21.807], [3.422, 7.18, 18.238], [0.548, 1.829, 21.805], [3.318, 3.779, 18.399], [10.152, 2.704, 17.329], [7.051, 1.836, 23.391], [6.339, 8.616, 19.356], [4.198, 0.311, 17.784], [0.54, 5.195, 19.694], [1.976, 1.465, 20.09], [8.774, 3.538, 18.421], [4.386, 3.59, 22.293], [6.104, 2.048, 19.627], [2.948, 7.088, 23.814], [5.799, 8.836, 21.806], [6.077, 0.102, 18.98], [9.637, 0.089, 22.287], [7.051, 5.338, 23.391], [3.271, 8.838, 21.999], [0.508, 3.59, 23.758], [4.386, 7.09, 22.29], [5.759, 0.089, 23.762], [0.507, 0.089, 23.761], [2.603, 10.2, 16.476], [1.134, 8.716, 16.531], [4.993, 7.856, 14.046], [9.637, 7.089, 22.287], [8.0, 3.408, 11.855], [10.365, 10.349, 16.544], [5.133, 0.129, 15.91], [3.708, 9.512, 14.559], [9.921, 10.201, 14.064], [1.079, 1.641, 16.294], [4.479, 0.606, 13.224], [2.824, 7.38, 16.231], [3.762, 5.423, 12.493], [8.257, 10.411, 17.398], [3.684, 5.985, 14.595], [5.678, 4.095, 16.416], [6.908, 6.862, 13.933], [7.285, 4.814, 17.56], [6.39, 1.008, 14.456], [10.129, 6.976, 20.25], [2.197, 5.556, 18.568], [9.955, 8.026, 17.57], [0.415, 1.294, 14.286], [0.952, 8.835, 14.541], [8.199, 6.913, 15.415], [8.055, 0.031, 15.09]]}, "structure_after_r2SCAN": {"cell_angstrom": [10.5, 10.5, 29.0], "elements": "O O O O Si O O Si O O O Si O O Si O O Si O O O O O O O O O O Si O Si O Si O O Si O Si O O O O Si O Si O O Si O O Si Si Si O O Si O O O O O Si Si O Si Si O Si Si Si O O O O O O O O O O O Hf Hf O Hf Hf O O O O O O O O O O O O O Hf O Hf O Hf O O O Hf O O O O Hf O O O O O Hf O Hf O Hf Hf Hf Hf Hf Hf Hf Hf O O O Hf Hf O O Hf O O O Hf O Hf O O O Gd Zr Gd O O O Gd Gd Zr Zr O Zr O O O O O O O", "tags": "1011110101001111001100110100100110001000100101010101011100000001010010011121111122212121112221212222221212111222111122121121111121221222222211121111111111111111111111", "positions_angstrom": [[1.362, 1.801, 9.928], [8.316, 8.392, 5.362], [5.349, 2.968, 12.576], [1.032, 0.042, 11.883], [1.304, 1.683, 11.559], [6.647, 2.681, 15.18], [6.318, 6.711, 5.184], [4.357, 1.813, 11.938], [1.421, 1.264, 5.437], [6.699, 10.368, 10.137], [6.534, 1.057, 5.862], [5.37, 5.598, 5.875], [4.177, 9.685, 10.116], [4.039, 5.14, 9.609], [8.951, 7.506, 10.859], [0.062, 2.678, 11.869], [9.181, 1.003, 5.504], [1.27, 0.757, 8.734], [7.002, 1.027, 12.375], [8.84, 9.876, 12.208], [0.269, 9.429, 5.638], [5.67, 9.144, 5.67], [7.994, 7.263, 12.137], [3.273, 7.52, 8.886], [2.613, 5.385, 7.478], [6.1, 4.967, 11.072], [7.86, 4.992, 8.04], [8.038, 2.604, 7.22], [4.623, 5.628, 11.045], [3.978, 0.631, 5.638], [2.709, 4.539, 6.094], [9.176, 6.133, 10.022], [3.699, 8.191, 10.296], [3.137, 3.019, 6.391], [5.168, 0.045, 7.936], [8.206, 8.943, 8.262], [1.16, 9.767, 9.431], [0.126, 0.5, 6.021], [1.202, 4.577, 5.502], [2.591, 0.856, 7.807], [2.759, 2.179, 12.082], [9.595, 8.329, 7.684], [6.825, 8.054, 5.945], [4.845, 7.252, 10.929], [2.78, 1.459, 6.306], [4.748, 1.588, 10.361], [8.992, 4.563, 5.7], [6.623, 3.993, 12.243], [10.44, 6.802, 5.71], [8.847, 1.248, 10.446], [10.389, 5.257, 6.182], [1.083, 9.168, 10.929], [3.793, 6.082, 8.319], [10.455, 8.066, 11.218], [9.519, 3.579, 9.627], [7.848, 0.248, 11.26], [3.939, 5.173, 5.206], [8.042, 10.459, 7.697], [7.034, 8.044, 7.574], [0.086, 0.824, 7.633], [4.993, 6.322, 7.276], [9.786, 8.22, 6.068], [7.77, 4.099, 6.69], [8.341, 8.636, 9.839], [9.235, 4.966, 8.909], [5.242, 0.232, 9.558], [6.305, 4.276, 6.032], [5.329, 0.082, 6.313], [9.225, 2.737, 10.939], [7.97, 1.132, 6.585], [10.423, 5.112, 7.817], [2.456, 8.374, 11.348], [8.591, 9.663, 19.201], [9.773, 3.817, 19.798], [5.706, 7.228, 23.37], [1.807, 8.422, 18.319], [5.044, 2.576, 17.586], [4.716, 5.479, 17.79], [7.171, 8.646, 17.238], [7.162, 3.877, 19.618], [8.469, 1.977, 21.608], [1.749, 8.974, 22.997], [4.335, 0.225, 21.897], [4.547, 3.735, 19.785], [9.583, 3.727, 21.897], [6.008, 5.478, 19.347], [5.747, 5.472, 21.414], [9.753, 5.518, 17.771], [7.294, 6.95, 19.081], [5.42, 5.884, 15.202], [8.148, 7.223, 23.423], [2.896, 0.225, 23.421], [3.22, 5.475, 21.609], [2.615, 1.919, 17.782], [0.456, 7.227, 23.369], [6.931, 4.882, 13.534], [5.706, 3.724, 23.372], [0.499, 8.973, 21.412], [2.897, 3.724, 23.425], [1.748, 5.474, 22.997], [8.148, 0.224, 23.421], [7.001, 8.974, 22.998], [4.582, 8.945, 17.867], [1.749, 1.973, 22.997], [3.483, 4.083, 15.937], [0.497, 5.475, 21.41], [3.742, 0.588, 19.693], [10.447, 8.931, 19.208], [4.674, 7.193, 19.739], [3.22, 1.976, 21.608], [8.471, 8.974, 21.608], [8.468, 5.476, 21.607], [8.313, 6.943, 17.134], [7.705, 1.99, 18.06], [1.845, 3.614, 19.495], [0.58, 0.335, 19.337], [8.148, 3.726, 23.424], [5.747, 1.967, 21.415], [3.428, 7.3, 17.944], [0.496, 1.966, 21.413], [3.305, 3.926, 18.048], [10.09, 2.776, 16.997], [7.0, 1.973, 22.999], [6.317, 8.789, 19.028], [4.21, 0.421, 17.465], [0.522, 5.336, 19.319], [1.973, 1.616, 19.722], [8.749, 3.691, 18.068], [4.334, 3.726, 21.901], [6.1, 2.209, 19.281], [2.897, 7.224, 23.422], [5.748, 8.973, 21.414], [6.062, 0.259, 18.691], [9.585, 0.226, 21.896], [7.0, 5.475, 22.999], [3.22, 8.975, 21.607], [0.456, 3.727, 23.366], [4.335, 7.227, 21.898], [5.707, 0.226, 23.37], [0.456, 0.225, 23.369], [2.592, 10.31, 16.255], [1.156, 8.842, 16.291], [4.976, 7.92, 13.795], [9.585, 7.226, 21.895], [8.017, 3.366, 11.777], [10.413, 10.463, 16.15], [5.105, 0.183, 15.662], [3.61, 9.491, 14.256], [9.996, 10.245, 13.862], [1.14, 1.807, 15.972], [4.51, 0.584, 13.019], [2.827, 7.528, 15.975], [3.757, 5.355, 12.362], [8.341, 10.602, 17.11], [3.474, 5.938, 14.42], [5.723, 4.16, 16.07], [6.799, 6.874, 13.751], [7.26, 4.964, 17.223], [6.396, 1.005, 14.24], [10.072, 7.098, 19.88], [2.184, 5.689, 18.215], [9.934, 8.211, 17.279], [0.526, 1.355, 13.971], [1.033, 8.865, 14.304], [8.114, 7.052, 15.203], [8.088, 0.075, 14.823]]}, "run_times": ["melt and quench of 2 cells with the learned potential PET-MAD, 64 runs (166 atoms): 2,068 to 4,930 s each on 4 vCPUs (AMD EPYC, Intel Xeon).", "r²SCAN relaxation in VASP, 128 runs (166 atoms): 1,004 to 11,550 s each on 16 vCPUs (AMD EPYC, Intel Xeon).", "HSE06 single point in VASP, 4 runs (166 atoms): 1,607 to 2,056 s each on 16 vCPUs (AMD EPYC, Intel Xeon)."]}